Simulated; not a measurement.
{"formula": "Mg2Cd3Se5", "space_group": "I-4m2", "property": "surface energy and band edges", "of": {"face": "(0 0 1)", "terminations": ["half a plane of Cd, with Se at 1.55 Å and Cd at 3.10 Å beneath it as cut", "half a plane of Cd, with Se at 1.56 Å, Mg at 2.98 Å, Se at 4.40 Å, Cd at 5.96 Å, Se at 7.52 Å and Mg at 8.94 Å beneath it as cut"]}, "method": {"name": "r²SCAN+rVV10 on a slab, with HSE06 for the band edges that are marked so", "program": "dft", "known_error": "In our tests on ten faces, ionisation energies were on average 0.4 eV off in HSE06 and 0.8 in r²SCAN, and up to 1.1 and 1.7 too low (MgO), and seven faces' affinities 0.3 and 0.4 eV off on average, and up to 0.9 and 1.2; the surface energy is untested."}, "notes": ["The cut leaves half of one plane on each side, and a face that ends in a whole plane can have very different values.", "The cut breaks 11.0 Cd–Se (2.64 Å) bonds per nm², for the two new faces together.", "The slab's two sides differ, so its energy and stress are their means, and any pair of numbers is in the order of the terminations.", "The slab is bare and stoichiometric. A learned potential (PET-OMat) chose its cut and starting positions, from which r²SCAN+rVV10 relaxed it, with its middle held. A reconstruction may have been missed.", "The remaining notes are on the crystal's structure and ground state.", "The gap in r²SCAN+rVV10 is typically 20 to 30% too narrow, by our tests."], "caution": "Some of these results are doubtful; see the notes after them.", "structure": {"cell": {"a": 4.272, "c": 30.034}, "sites": [["Mg", "4e", 0, 0, 0.4008], ["Cd", "2a", 0, 0, 0], ["Cd", "4e", 0, 0, 0.1984], ["Se", "2c", 0, 0.5, 0.25], ["Se", "4f", 0, 0.5, 0.0518], ["Se", "4f", 0, 0.5, 0.6466]], "relaxed_in": "r²SCAN+rVV10", "starting_structure": "a calculated one, made by putting other elements into a structure from the Materials Project or the Crystallography Open Database and relaxing it with the learned potential PET-OMat", "slab": {"atoms": 40, "thickness_A": 30.0, "surface_cell": {"a": 6.04, "b": 6.04, "gamma": 90.0}}}, "values": {"mean_surface_energy_J_per_m2": 0.61, "ionisation_energy_eV": [5.86, 5.98], "electron_affinity_eV": [4.07, 4.2], "ionisation_energy_hse06_eV": [6.12, 6.24], "electron_affinity_hse06_eV": [3.86, 3.98], "mean_tensile_surface_stress_averaged_over_directions_N_per_m": 0.0, "outer_atoms_move_out_from_slab_middle_A": [{"Cd": -1.32}, {"Cd": -1.31}]}, "ground_state": {"method": "r²SCAN+rVV10", "program": "dft", "energy_above_hull_meV_per_atom": 12, "magnetic_order": "none"}, "notes_on_the_results": {"notes": ["Relaxing moves Cd atoms by up to 1.3 Å, so the values are of a face that has rearranged, and may no longer end as it was cut.", "Another cut of this face gives 0.63 J/m²."]}, "run_times": {"this_property": ["The learned potential PET-OMat, first guess at the structure, which DFT may not use (10 atoms): 10 s on 4 vCPUs (AMD EPYC).", "The learned potential PET-OMat, screening and relaxations of candidate slabs, 4 runs (at most 128 atoms): from 25 s (1 face) to 4.8 min (14 faces) on 16 vCPUs (Intel Xeon), summing to 6.7 min.", "r²SCAN+rVV10 relaxation in a fixed cell, 8 runs (cell with vacuum): from 19 s (20 atoms, 9 k-points, 5 steps) to 3.3 min (80 atoms, 4 k-points, 5 steps) on 16 vCPUs (AMD EPYC), summing to 8.9 min.", "r²SCAN+rVV10 single point, 15 runs: from 19 s (20 atoms, 16 k-points, cell with vacuum) to 4.5 min (50 atoms, 52 k-points, cell with vacuum) on 16 vCPUs, summing to 21 min.", "r²SCAN+rVV10 single point, 7 runs: from 10 s (10 atoms, 48 k-points) to 42 s (20 atoms, 16 k-points, cell with vacuum) on 4 vCPUs, summing to 2.7 min.", "r²SCAN+rVV10 single point with band energies, 4 runs (cell with vacuum): from 48 s (40 atoms, 16 k-points, bands at 16 k-points) to 3.6 min (80 atoms, 5 k-points, bands at 15 k-points) on 16 vCPUs (AMD EPYC), summing to 8.2 min.", "r²SCAN+rVV10 single point with band energies, 2 runs (10 atoms, bands at 1 k-point): 13 s (25 k-points) and 17 s (49 k-points) on 4 vCPUs (AMD EPYC).", "HSE06 single point (10 atoms, 49 k-points): 24 s on 16 vCPUs (AMD EPYC).", "HSE06 single point (50 atoms, 2 k-points, cell with vacuum): 48 min on 32 vCPUs (AMD EPYC).", "HSE06 single point, 3 runs (cell with vacuum): from 3.6 min (20 atoms, 4 k-points) to 57 min (50 atoms, 3 k-points) on 16 vCPUs (AMD EPYC), summing to 65 min.", "Together these used 55 vCPU-hours.", "These runs were for 6 cuts of its faces together."]}}